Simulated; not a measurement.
{"material": "amorphous Y₀.₇La₀.₃O₀.₉₁N₀.₃₉ on GaN", "family": "amorphous insulators on GaN and silicon carbide", "design": {"channel": "GaN", "host": "Y", "guest": "La", "share": 0.3, "nitrogen": 0.3}, "what": "one periodic stack of amorphous Y₀.₇La₀.₃O₀.₉₁N₀.₃₉ and GaN(0001), with two interfaces", "formula": "Ga120La13Y30H18N139O45", "method": "Quenched from the melt with the learned potential PET-MAD, and partly relaxed in r²SCAN with the channel's inner planes held. The barriers use this stack's line-up, HSE06 edges for the channel, and dielectric-dependent PBE0 edges for the vibrating glass. The channel is two mirrored halves, whose backs are capped with hydrogen and face each other across a gap.", "check_against_measurements": {"summary": "Barriers for holes were compared with 18 photoemission values from three groups, mostly of simple oxides on GaN. A change of insulator within one group's values was 0.63 eV off, against 1.03 eV for predicting no change, but among the metal oxides alone it was hardly better than predicting no change. Barriers for electrons failed the same check (1.6 eV off, no better than no change), and oxynitrides, the interface's own dipole and the other properties are unchecked.", "properties": {"barrier for holes": {"bar": "missed, with an error in a change of 0.63 eV, where 0.5 was allowed and predicting no change gives 1.03", "least_change_taken_as_resolved": "0.65 eV"}}, "failed": {"barrier for electrons": "an error in a change of 1.63 eV, against a bar of 0.50 and 1.60 for predicting no change"}}, "known_limit": "Against 12 measured cases on GaN and SiC, ten of this method's conduction edges were within about 0.8 eV, as often high as low. MgO's was about 3 eV too low, and that of an oxide of Al and Ti 1.5 eV too high. So a change in the barrier for electrons between insulators was no better than predicting none.", "caveats": ["By our own rule, a cell is partly crystallised if its cations' strongest Bragg peak is over half a perfect crystal's. Glassy ones have 0.15 to 0.4 of it, and some lie between.", "The hybrid's gaps of these glasses can miss those of real films by about 2 eV either way. Silica's is 9.9 eV against a measured 8.9 (Afanas'ev and Stesmans, 2000), and MgO's barriers on GaN are 2.3 eV for holes and 0.1 for electrons, against a measured 1.2 and 2.8 (Supardan and colleagues, 2019)."], "quench_ps": 13.8, "partly_crystallised": false, "strongest_bragg_peak_of_the_cations": 0.458, "barriers_ev": {"electrons": 0.899, "holes": -0.691}, "r2scan_gap_at_one_k_point_ev": 1.077, "largest_force_left_ev_angstrom": 0.068, "structure_from_learned_potential": {"lattice_angstrom": [[9.567, 5.524, 0.0], [-9.567, 5.524, 0.0], [0.0, 0.0, 48.503]], "sites_fractional": [["Ga", 0.0056, 0.5015, 0.5795], ["Ga", 0.2034, 0.8444, 0.5801], ["Ga", 0.0043, 0.0016, 0.5696], ["Ga", 0.1749, 0.3411, 0.5785], ["Ga", 0.3403, 0.669, 0.571], ["Ga", 0.3372, 0.1715, 0.5778], ["Ga", 0.5194, 0.508, 0.5777], ["Ga", 0.6673, 0.8362, 0.5828], ["Ga", 0.4884, 0.9878, 0.5797], ["Ga", 0.6683, 0.3282, 0.581], ["Ga", 0.8491, 0.6745, 0.5817], ["Ga", 0.8433, 0.1695, 0.5821], ["N", 0.1707, 0.667, 0.5649], ["N", 0.3425, 0.0135, 0.5625], ["N", 0.1709, 0.1735, 0.5648], ["N", 0.3454, 0.5035, 0.5648], ["N", 0.5068, 0.8354, 0.5641], ["N", 0.5068, 0.3349, 0.5653], ["N", 0.683, 0.6793, 0.566], ["N", 0.835, 0.001, 0.5663], ["N", 0.6686, 0.1585, 0.5685], ["N", 0.8359, 0.4991, 0.5671], ["N", 0.0209, 0.8397, 0.5664], ["N", 0.0046, 0.3346, 0.5658], ["Ga", 0.1651, 0.6666, 0.5241], ["Ga", 0.3341, 0.0014, 0.5238], ["Ga", 0.1697, 0.1694, 0.5238], ["Ga", 0.3351, 0.4991, 0.524], ["Ga", 0.503, 0.8358, 0.524], ["Ga", 0.5015, 0.3331, 0.5251], ["Ga", 0.6697, 0.6696, 0.5258], ["Ga", 0.8302, 0.0, 0.5248], ["Ga", 0.6665, 0.1655, 0.5265], ["Ga", 0.8326, 0.4994, 0.5261], ["Ga", 0.0021, 0.8309, 0.5248], ["Ga", 0.9997, 0.3329, 0.5255], ["N", 0.0, 0.5, 0.5117], ["N", 0.1667, 0.8333, 0.5117], ["N", 0.0, 0.0, 0.5117], ["N", 0.1667, 0.3333, 0.5117], ["N", 0.3333, 0.6667, 0.5117], ["N", 0.3333, 0.1667, 0.5117], ["N", 0.5, 0.5, 0.5117], ["N", 0.6667, 0.8333, 0.5117], ["N", 0.5, 0.0, 0.5117], ["N", 0.6667, 0.3333, 0.5117], ["N", 0.8333, 0.6667, 0.5117], ["N", 0.8333, 0.1667, 0.5117], ["Ga", 0.0, 0.5, 0.4714], ["Ga", 0.1667, 0.8333, 0.4714], ["Ga", 0.0, 0.0, 0.4714], ["Ga", 0.1667, 0.3333, 0.4714], ["Ga", 0.3333, 0.6667, 0.4714], ["Ga", 0.3333, 0.1667, 0.4714], ["Ga", 0.5, 0.5, 0.4714], ["Ga", 0.6667, 0.8333, 0.4714], ["Ga", 0.5, 0.0, 0.4714], ["Ga", 0.6667, 0.3333, 0.4714], ["Ga", 0.8333, 0.6667, 0.4714], ["Ga", 0.8333, 0.1667, 0.4714], ["N", 0.1667, 0.6667, 0.4582], ["N", 0.3333, 1.0, 0.4582], ["N", 0.1667, 0.1667, 0.4582], ["N", 0.3333, 0.5, 0.4582], ["N", 0.5, 0.8333, 0.4582], ["N", 0.5, 0.3333, 0.4582], ["N", 0.6667, 0.6667, 0.4582], ["N", 0.8333, 1.0, 0.4582], ["N", 0.6667, 0.1667, 0.4582], ["N", 0.8333, 0.5, 0.4582], ["N", 0.0, 0.8333, 0.4582], ["N", 1.0, 0.3333, 0.4582], ["Ga", 0.1667, 0.6667, 0.4178], ["Ga", 0.3333, 1.0, 0.4178], ["Ga", 0.1667, 0.1667, 0.4178], ["Ga", 0.3333, 0.5, 0.4178], ["Ga", 0.5, 0.8333, 0.4178], ["Ga", 0.5, 0.3333, 0.4178], ["Ga", 0.6667, 0.6667, 0.4178], ["Ga", 0.8333, 1.0, 0.4178], ["Ga", 0.6667, 0.1667, 0.4178], ["Ga", 0.8333, 0.5, 0.4178], ["Ga", 0.0, 0.8333, 0.4178], ["Ga", 1.0, 0.3333, 0.4178], ["N", 0.0, 0.5, 0.4046], ["N", 0.1667, 0.8333, 0.4046], ["N", 0.0, 0.0, 0.4046], ["N", 0.1667, 0.3333, 0.4046], ["N", 0.3333, 0.6667, 0.4046], ["N", 0.3333, 0.1667, 0.4046], ["N", 0.5, 0.5, 0.4046], ["N", 0.6667, 0.8333, 0.4046], ["N", 0.5, 0.0, 0.4046], ["N", 0.6667, 0.3333, 0.4046], ["N", 0.8333, 0.6667, 0.4046], ["N", 0.8333, 0.1667, 0.4046], ["Ga", 0.0, 0.5, 0.3643], ["Ga", 0.1667, 0.8333, 0.3643], ["Ga", 0.0, 0.0, 0.3643], ["Ga", 0.1667, 0.3333, 0.3643], ["Ga", 0.3333, 0.6667, 0.3643], ["Ga", 0.3333, 0.1667, 0.3643], ["Ga", 0.5, 0.5, 0.3643], ["Ga", 0.6667, 0.8333, 0.3643], ["Ga", 0.5, 0.0, 0.3643], ["Ga", 0.6667, 0.3333, 0.3643], ["Ga", 0.8333, 0.6667, 0.3643], ["Ga", 0.8333, 0.1667, 0.3643], ["N", 0.1667, 0.6667, 0.3511], ["N", 0.3333, 1.0, 0.3511], ["N", 0.1667, 0.1667, 0.3511], ["N", 0.3333, 0.5, 0.3511], ["N", 0.5, 0.8333, 0.3511], ["N", 0.5, 0.3333, 0.3511], ["N", 0.6667, 0.6667, 0.3511], ["N", 0.8333, 1.0, 0.3511], ["N", 0.6667, 0.1667, 0.3511], ["N", 0.8333, 0.5, 0.3511], ["N", 0.0, 0.8333, 0.3511], ["N", 1.0, 0.3333, 0.3511], ["H", 0.3333, 1.0, 0.3301], ["H", 0.1667, 0.1667, 0.3301], ["H", 0.3333, 0.5, 0.3301], ["H", 0.5, 0.8333, 0.3301], ["H", 0.6667, 0.6667, 0.3301], ["H", 0.6667, 0.1667, 0.3301], ["H", 0.8333, 0.5, 0.3301], ["H", 0.0, 0.8333, 0.3301], ["H", 1.0, 0.3333, 0.3301], ["Ga", 0.9965, 0.5047, 0.9995], ["Ga", 0.1793, 0.8331, 0.0006], ["Ga", 0.0022, 0.991, 0.9968], ["Ga", 0.1578, 0.323, 0.9965], ["Ga", 0.3267, 0.6562, 0.9988], ["Ga", 0.3285, 0.1677, 0.9971], ["Ga", 0.5023, 0.5, 0.0091], ["Ga", 0.6549, 0.8298, 0.9961], ["Ga", 0.4995, 0.0028, 0.0012], ["Ga", 0.6684, 0.33, 0.0001], ["Ga", 0.8332, 0.6654, 0.9995], ["Ga", 0.8338, 0.1632, 0.0067], ["N", 0.1665, 0.6609, 0.0138], ["N", 0.3354, 0.0079, 0.0134], ["N", 0.1622, 0.1616, 0.0123], ["N", 0.3288, 0.4916, 0.0128], ["N", 0.4913, 0.8289, 0.0126], ["N", 0.4991, 0.3293, 0.0127], ["N", 0.6682, 0.6708, 0.0134], ["N", 0.8315, 0.9929, 0.0114], ["N", 0.6682, 0.1657, 0.0146], ["N", 0.8291, 0.4983, 0.0136], ["N", 0.0043, 0.8274, 0.0127], ["N", 0.9986, 0.3357, 0.0126], ["Ga", 0.1669, 0.6663, 0.0537], ["Ga", 0.333, 0.0012, 0.0535], ["Ga", 0.1661, 0.1657, 0.0524], ["Ga", 0.33, 0.4991, 0.054], ["Ga", 0.4989, 0.8323, 0.0529], ["Ga", 0.4992, 0.3296, 0.0542], ["Ga", 0.6699, 0.6701, 0.0542], ["Ga", 0.8336, 0.9969, 0.0532], ["Ga", 0.6658, 0.1664, 0.0548], ["Ga", 0.8334, 0.5003, 0.0535], ["Ga", 0.0012, 0.833, 0.0529], ["Ga", 0.0018, 0.3356, 0.0537], ["N", 0.0, 0.5, 0.0667], ["N", 0.1667, 0.8333, 0.0667], ["N", 0.0, 0.0, 0.0667], ["N", 0.1667, 0.3333, 0.0667], ["N", 0.3333, 0.6667, 0.0667], ["N", 0.3333, 0.1667, 0.0667], ["N", 0.5, 0.5, 0.0667], ["N", 0.6667, 0.8333, 0.0667], ["N", 0.5, 0.0, 0.0667], ["N", 0.6667, 0.3333, 0.0667], ["N", 0.8333, 0.6667, 0.0667], ["N", 0.8333, 0.1667, 0.0667], ["Ga", 0.0, 0.5, 0.1071], ["Ga", 0.1667, 0.8333, 0.1071], ["Ga", 0.0, 0.0, 0.1071], ["Ga", 0.1667, 0.3333, 0.1071], ["Ga", 0.3333, 0.6667, 0.1071], ["Ga", 0.3333, 0.1667, 0.1071], ["Ga", 0.5, 0.5, 0.1071], ["Ga", 0.6667, 0.8333, 0.1071], ["Ga", 0.5, 0.0, 0.1071], ["Ga", 0.6667, 0.3333, 0.1071], ["Ga", 0.8333, 0.6667, 0.1071], ["Ga", 0.8333, 0.1667, 0.1071], ["N", 0.1667, 0.6667, 0.1203], ["N", 0.3333, 1.0, 0.1203], ["N", 0.1667, 0.1667, 0.1203], ["N", 0.3333, 0.5, 0.1203], ["N", 0.5, 0.8333, 0.1203], ["N", 0.5, 0.3333, 0.1203], ["N", 0.6667, 0.6667, 0.1203], ["N", 0.8333, 1.0, 0.1203], ["N", 0.6667, 0.1667, 0.1203], ["N", 0.8333, 0.5, 0.1203], ["N", 0.0, 0.8333, 0.1203], ["N", 1.0, 0.3333, 0.1203], ["Ga", 0.1667, 0.6667, 0.1606], ["Ga", 0.3333, 1.0, 0.1606], ["Ga", 0.1667, 0.1667, 0.1606], ["Ga", 0.3333, 0.5, 0.1606], ["Ga", 0.5, 0.8333, 0.1606], ["Ga", 0.5, 0.3333, 0.1606], ["Ga", 0.6667, 0.6667, 0.1606], ["Ga", 0.8333, 1.0, 0.1606], ["Ga", 0.6667, 0.1667, 0.1606], ["Ga", 0.8333, 0.5, 0.1606], ["Ga", 0.0, 0.8333, 0.1606], ["Ga", 1.0, 0.3333, 0.1606], ["N", 0.0, 0.5, 0.1738], ["N", 0.1667, 0.8333, 0.1738], ["N", 0.0, 0.0, 0.1738], ["N", 0.1667, 0.3333, 0.1738], ["N", 0.3333, 0.6667, 0.1738], ["N", 0.3333, 0.1667, 0.1738], ["N", 0.5, 0.5, 0.1738], ["N", 0.6667, 0.8333, 0.1738], ["N", 0.5, 0.0, 0.1738], ["N", 0.6667, 0.3333, 0.1738], ["N", 0.8333, 0.6667, 0.1738], ["N", 0.8333, 0.1667, 0.1738], ["Ga", 0.0, 0.5, 0.2142], ["Ga", 0.1667, 0.8333, 0.2142], ["Ga", 0.0, 0.0, 0.2142], ["Ga", 0.1667, 0.3333, 0.2142], ["Ga", 0.3333, 0.6667, 0.2142], ["Ga", 0.3333, 0.1667, 0.2142], ["Ga", 0.5, 0.5, 0.2142], ["Ga", 0.6667, 0.8333, 0.2142], ["Ga", 0.5, 0.0, 0.2142], ["Ga", 0.6667, 0.3333, 0.2142], ["Ga", 0.8333, 0.6667, 0.2142], ["Ga", 0.8333, 0.1667, 0.2142], ["N", 0.1667, 0.6667, 0.2274], ["N", 0.3333, 1.0, 0.2274], ["N", 0.1667, 0.1667, 0.2274], ["N", 0.3333, 0.5, 0.2274], ["N", 0.5, 0.8333, 0.2274], ["N", 0.5, 0.3333, 0.2274], ["N", 0.6667, 0.6667, 0.2274], ["N", 0.8333, 1.0, 0.2274], ["N", 0.6667, 0.1667, 0.2274], ["N", 0.8333, 0.5, 0.2274], ["N", 0.0, 0.8333, 0.2274], ["N", 1.0, 0.3333, 0.2274], ["H", 0.3333, 1.0, 0.2484], ["H", 0.1667, 0.1667, 0.2484], ["H", 0.3333, 0.5, 0.2484], ["H", 0.5, 0.8333, 0.2484], ["H", 0.6667, 0.6667, 0.2484], ["H", 0.6667, 0.1667, 0.2484], ["H", 0.8333, 0.5, 0.2484], ["H", 0.0, 0.8333, 0.2484], ["H", 1.0, 0.3333, 0.2484], ["O", 0.5178, 0.0314, 0.9641], ["Y", 0.0516, 0.3611, 0.6451], ["O", 0.5789, 0.4079, 0.9179], ["N", 0.4707, 0.4378, 0.848], ["O", 0.2171, 0.3596, 0.675], ["O", 0.6633, 0.5437, 0.7987], ["Y", 0.9994, 0.5782, 0.8738], ["Y", 0.5503, 0.9804, 0.8157], ["La", 0.6204, 0.334, 0.8298], ["O", 0.8875, 0.1759, 0.6203], ["Y", 0.1939, 0.9238, 0.8106], ["Y", 0.4141, 0.7554, 0.7632], ["Y", 0.121, 0.5431, 0.8061], ["O", 0.2386, 0.8335, 0.9643], ["O", 0.4796, 0.9869, 0.9074], ["N", 0.7533, 0.7687, 0.855], ["O", 0.8545, 0.1266, 0.6915], ["N", 0.9665, 0.831, 0.7883], ["O", 0.6048, 0.8489, 0.787], ["O", 0.5515, 0.5089, 0.6146], ["O", 0.8982, 0.4973, 0.8097], ["La", 0.2615, 0.1762, 0.7017], ["O", 0.0295, 0.4543, 0.7637], ["Y", 0.3748, 0.5617, 0.6976], ["N", 0.1447, 0.315, 0.9585], ["O", 0.3777, 0.0846, 0.845], ["N", 0.1729, 0.9386, 0.6711], ["Y", 0.0734, 0.8098, 0.9392], ["Y", 0.3774, 0.3781, 0.6405], ["Y", 0.6451, 0.565, 0.8814], ["Y", 0.8438, 0.4948, 0.6402], ["N", 0.2026, 0.9725, 0.7312], ["Y", 0.8022, 0.4852, 0.9351], ["N", 0.6161, 0.8062, 0.9582], ["O", 0.9276, 0.4109, 0.9068], ["O", 0.3261, 0.5629, 0.7915], ["N", 0.0085, 0.9592, 0.9587], ["Y", 0.7993, 0.8292, 0.9381], ["Y", 0.3052, 0.908, 0.8768], ["La", 0.3482, 0.3753, 0.7644], ["La", 0.5343, 0.6505, 0.8221], ["N", 0.8896, 0.7024, 0.6195], ["N", 0.6361, 0.8456, 0.6211], ["O", 0.9903, 0.5355, 0.9618], ["N", 0.2922, 0.6926, 0.6856], ["O", 0.5308, 0.9856, 0.6637], ["O", 0.4879, 0.9483, 0.733], ["Y", 0.2836, 0.2238, 0.8382], ["Y", 0.4141, 0.086, 0.7595], ["O", 0.3164, 0.164, 0.6164], ["O", 0.8671, 0.9005, 0.732], ["La", 0.0182, 0.3596, 0.7184], ["O", 0.8213, 0.6609, 0.9613], ["O", 0.019, 0.4984, 0.6172], ["O", 0.2408, 0.4088, 0.9068], ["Y", 0.1269, 0.1419, 0.9328], ["Y", 0.4978, 0.1718, 0.9361], ["La", 0.7401, 0.7001, 0.7601], ["Y", 0.47, 0.1231, 0.6386], ["O", 0.2075, 0.3675, 0.6156], ["O", 0.773, 0.5908, 0.6752], ["O", 0.0796, 0.1251, 0.8572], ["O", 0.5219, 0.6569, 0.9038], ["Y", 0.4337, 0.835, 0.943], ["N", 0.3469, 0.8808, 0.7901], ["Y", 0.4211, 0.7762, 0.643], ["Y", 0.1122, 0.4729, 0.9359], ["O", 0.8769, 0.8994, 0.6605], ["O", 0.3127, 0.6181, 0.9602], ["N", 0.4622, 0.281, 0.733], ["N", 0.1054, 0.4669, 0.8506], ["O", 0.7286, 0.1016, 0.8501], ["Y", 0.6987, 0.6929, 0.6413], ["O", 0.4882, 0.6232, 0.7385], ["O", 0.6623, 0.3021, 0.6195], ["O", 0.7815, 0.2593, 0.7335], ["La", 0.6493, 0.9063, 0.8794], ["N", 0.3473, 0.8919, 0.6109], ["Y", 0.3125, 0.582, 0.8762], ["La", 0.9597, 0.2417, 0.8692], ["O", 0.4656, 0.2704, 0.6688], ["O", 0.1762, 0.9713, 0.9062], ["La", 0.7286, 0.0282, 0.7281], ["O", 0.212, 0.6848, 0.9011], ["La", 0.9565, 0.8062, 0.6981], ["Y", 0.8127, 0.4025, 0.7696], ["O", 0.4842, 0.6075, 0.6601], ["O", 0.7763, 0.4933, 0.8597], ["La", 0.6639, 0.3788, 0.705], ["O", 0.8992, 0.0083, 0.9055], ["N", 0.1502, 0.2552, 0.737], ["O", 0.8885, 0.695, 0.9072], ["O", 0.9206, 0.41, 0.673], ["La", 0.0741, 0.9384, 0.6319], ["Y", 0.0713, 0.023, 0.7596], ["Y", 0.3287, 0.8959, 0.6986], ["O", 0.3388, 0.197, 0.9579], ["La", 0.421, 0.4838, 0.9399], ["O", 0.7961, 0.5477, 0.7384], ["Y", 0.9804, 0.9051, 0.875], ["Y", 0.8692, 0.6791, 0.8231], ["N", 0.2686, 0.1532, 0.7919], ["Y", 0.765, 0.024, 0.6514], ["N", 0.4555, 0.7947, 0.8505], ["O", 0.6191, 0.1981, 0.7915], ["O", 0.6701, 0.3184, 0.9625], ["N", 0.0828, 0.7913, 0.8501]]}, "structure_after_r2scan": {"lattice_angstrom": [[9.567, 5.524, 0.0], [-9.567, 5.524, 0.0], [0.0, 0.0, 48.503]], "sites_fractional": [["Ga", 0.002, 0.5001, 0.579], ["Ga", 0.1915, 0.8349, 0.5786], ["Ga", 0.0032, 0.0023, 0.5707], ["Ga", 0.173, 0.3433, 0.5785], ["Ga", 0.3369, 0.6848, 0.5775], ["Ga", 0.3343, 0.1703, 0.5781], ["Ga", 0.5117, 0.5084, 0.5782], ["Ga", 0.6622, 0.8351, 0.5827], ["Ga", 0.4862, 0.9818, 0.5786], ["Ga", 0.6666, 0.3309, 0.5809], ["Ga", 0.8437, 0.6743, 0.5816], ["Ga", 0.8396, 0.168, 0.582], ["N", 0.1628, 0.6613, 0.5634], ["N", 0.3383, 0.0103, 0.5634], ["N", 0.1699, 0.1741, 0.5648], ["N", 0.3415, 0.5122, 0.5665], ["N", 0.5077, 0.8348, 0.5628], ["N", 0.5033, 0.3354, 0.5657], ["N", 0.6781, 0.6771, 0.5661], ["N", 0.8335, 0.0004, 0.5665], ["N", 0.6652, 0.1594, 0.5687], ["N", 0.8328, 0.4993, 0.5668], ["N", 0.0165, 0.8389, 0.566], ["N", 0.0006, 0.3323, 0.5658], ["Ga", 0.1658, 0.6654, 0.5241], ["Ga", 0.3341, 0.0014, 0.5242], ["Ga", 0.1693, 0.1697, 0.5241], ["Ga", 0.3353, 0.5029, 0.5256], ["Ga", 0.5013, 0.8335, 0.524], ["Ga", 0.5012, 0.3338, 0.5254], ["Ga", 0.6688, 0.6692, 0.5261], ["Ga", 0.8296, 0.9995, 0.5252], ["Ga", 0.6659, 0.1653, 0.5267], ["Ga", 0.8327, 0.4996, 0.5262], ["Ga", 0.002, 0.8312, 0.5249], ["Ga", 0.9995, 0.3331, 0.5256], ["N", 0.0, 0.5, 0.5117], ["N", 0.1667, 0.8333, 0.5117], ["N", 0.0, 0.0, 0.5117], ["N", 0.1667, 0.3333, 0.5117], ["N", 0.3333, 0.6667, 0.5117], ["N", 0.3333, 0.1667, 0.5117], ["N", 0.5, 0.5, 0.5117], ["N", 0.6667, 0.8333, 0.5117], ["N", 0.5, 0.0, 0.5117], ["N", 0.6667, 0.3333, 0.5117], ["N", 0.8333, 0.6667, 0.5117], ["N", 0.8333, 0.1667, 0.5117], ["Ga", 0.0, 0.5, 0.4714], ["Ga", 0.1667, 0.8333, 0.4714], ["Ga", 0.0, 0.0, 0.4714], ["Ga", 0.1667, 0.3333, 0.4714], ["Ga", 0.3333, 0.6667, 0.4714], ["Ga", 0.3333, 0.1667, 0.4714], ["Ga", 0.5, 0.5, 0.4714], ["Ga", 0.6667, 0.8333, 0.4714], ["Ga", 0.5, 0.0, 0.4714], ["Ga", 0.6667, 0.3333, 0.4714], ["Ga", 0.8333, 0.6667, 0.4714], ["Ga", 0.8333, 0.1667, 0.4714], ["N", 0.1667, 0.6667, 0.4582], ["N", 0.3333, 1.0, 0.4582], ["N", 0.1667, 0.1667, 0.4582], ["N", 0.3333, 0.5, 0.4582], ["N", 0.5, 0.8333, 0.4582], ["N", 0.5, 0.3333, 0.4582], ["N", 0.6667, 0.6667, 0.4582], ["N", 0.8333, 1.0, 0.4582], ["N", 0.6667, 0.1667, 0.4582], ["N", 0.8333, 0.5, 0.4582], ["N", 0.0, 0.8333, 0.4582], ["N", 1.0, 0.3333, 0.4582], ["Ga", 0.1667, 0.6667, 0.4178], ["Ga", 0.3333, 1.0, 0.4178], ["Ga", 0.1667, 0.1667, 0.4178], ["Ga", 0.3333, 0.5, 0.4178], ["Ga", 0.5, 0.8333, 0.4178], ["Ga", 0.5, 0.3333, 0.4178], ["Ga", 0.6667, 0.6667, 0.4178], ["Ga", 0.8333, 1.0, 0.4178], ["Ga", 0.6667, 0.1667, 0.4178], ["Ga", 0.8333, 0.5, 0.4178], ["Ga", 0.0, 0.8333, 0.4178], ["Ga", 1.0, 0.3333, 0.4178], ["N", 0.0, 0.5, 0.4046], ["N", 0.1667, 0.8333, 0.4046], ["N", 0.0, 0.0, 0.4046], ["N", 0.1667, 0.3333, 0.4046], ["N", 0.3333, 0.6667, 0.4046], ["N", 0.3333, 0.1667, 0.4046], ["N", 0.5, 0.5, 0.4046], ["N", 0.6667, 0.8333, 0.4046], ["N", 0.5, 0.0, 0.4046], ["N", 0.6667, 0.3333, 0.4046], ["N", 0.8333, 0.6667, 0.4046], ["N", 0.8333, 0.1667, 0.4046], ["Ga", 0.0, 0.5, 0.3643], ["Ga", 0.1667, 0.8333, 0.3643], ["Ga", 0.0, 0.0, 0.3643], ["Ga", 0.1667, 0.3333, 0.3643], ["Ga", 0.3333, 0.6667, 0.3643], ["Ga", 0.3333, 0.1667, 0.3643], ["Ga", 0.5, 0.5, 0.3643], ["Ga", 0.6667, 0.8333, 0.3643], ["Ga", 0.5, 0.0, 0.3643], ["Ga", 0.6667, 0.3333, 0.3643], ["Ga", 0.8333, 0.6667, 0.3643], ["Ga", 0.8333, 0.1667, 0.3643], ["N", 0.1667, 0.6667, 0.3511], ["N", 0.3333, 1.0, 0.3511], ["N", 0.1667, 0.1667, 0.3511], ["N", 0.3333, 0.5, 0.3511], ["N", 0.5, 0.8333, 0.3511], ["N", 0.5, 0.3333, 0.3511], ["N", 0.6667, 0.6667, 0.3511], ["N", 0.8333, 1.0, 0.3511], ["N", 0.6667, 0.1667, 0.3511], ["N", 0.8333, 0.5, 0.3511], ["N", 0.0, 0.8333, 0.3511], ["N", 1.0, 0.3333, 0.3511], ["H", 0.3333, 1.0, 0.3301], ["H", 0.1667, 0.1667, 0.3301], ["H", 0.3333, 0.5, 0.3301], ["H", 0.5, 0.8333, 0.3301], ["H", 0.6667, 0.6667, 0.3301], ["H", 0.6667, 0.1667, 0.3301], ["H", 0.8333, 0.5, 0.3301], ["H", 0.0, 0.8333, 0.3301], ["H", 1.0, 0.3333, 0.3301], ["Ga", 0.9925, 0.5053, 0.9992], ["Ga", 0.1757, 0.8335, 0.0], ["Ga", 0.9975, 0.9903, 0.9965], ["Ga", 0.1536, 0.3225, 0.9957], ["Ga", 0.3229, 0.6563, 0.9985], ["Ga", 0.324, 0.167, 0.9971], ["Ga", 0.5007, 0.5008, 0.0085], ["Ga", 0.6495, 0.8282, 0.9962], ["Ga", 0.4966, 0.0021, 0.0006], ["Ga", 0.6647, 0.3299, 0.9998], ["Ga", 0.8302, 0.6656, 0.9994], ["Ga", 0.8317, 0.164, 0.006], ["N", 0.1632, 0.6615, 0.0136], ["N", 0.3327, 0.0075, 0.0133], ["N", 0.1583, 0.1616, 0.0122], ["N", 0.3271, 0.492, 0.0123], ["N", 0.487, 0.8287, 0.0129], ["N", 0.4959, 0.3293, 0.0128], ["N", 0.6661, 0.6708, 0.0137], ["N", 0.8277, 0.9931, 0.0116], ["N", 0.6656, 0.1656, 0.0142], ["N", 0.8253, 0.4979, 0.0136], ["N", 0.0018, 0.8275, 0.0126], ["N", 0.996, 0.3366, 0.0125], ["Ga", 0.1664, 0.6665, 0.0533], ["Ga", 0.3327, 0.0011, 0.0531], ["Ga", 0.1654, 0.1656, 0.0522], ["Ga", 0.3297, 0.499, 0.0536], ["Ga", 0.4982, 0.8324, 0.0528], ["Ga", 0.4989, 0.3299, 0.0538], ["Ga", 0.6695, 0.6699, 0.054], ["Ga", 0.8332, 0.9971, 0.0529], ["Ga", 0.6655, 0.1663, 0.0543], ["Ga", 0.8328, 0.5003, 0.0533], ["Ga", 0.0011, 0.833, 0.0526], ["Ga", 0.0013, 0.3357, 0.0533], ["N", 0.0, 0.5, 0.0667], ["N", 0.1667, 0.8333, 0.0667], ["N", 0.0, 0.0, 0.0667], ["N", 0.1667, 0.3333, 0.0667], ["N", 0.3333, 0.6667, 0.0667], ["N", 0.3333, 0.1667, 0.0667], ["N", 0.5, 0.5, 0.0667], ["N", 0.6667, 0.8333, 0.0667], ["N", 0.5, 0.0, 0.0667], ["N", 0.6667, 0.3333, 0.0667], ["N", 0.8333, 0.6667, 0.0667], ["N", 0.8333, 0.1667, 0.0667], ["Ga", 0.0, 0.5, 0.1071], ["Ga", 0.1667, 0.8333, 0.1071], ["Ga", 0.0, 0.0, 0.1071], ["Ga", 0.1667, 0.3333, 0.1071], ["Ga", 0.3333, 0.6667, 0.1071], ["Ga", 0.3333, 0.1667, 0.1071], ["Ga", 0.5, 0.5, 0.1071], ["Ga", 0.6667, 0.8333, 0.1071], ["Ga", 0.5, 0.0, 0.1071], ["Ga", 0.6667, 0.3333, 0.1071], ["Ga", 0.8333, 0.6667, 0.1071], ["Ga", 0.8333, 0.1667, 0.1071], ["N", 0.1667, 0.6667, 0.1203], ["N", 0.3333, 1.0, 0.1203], ["N", 0.1667, 0.1667, 0.1203], ["N", 0.3333, 0.5, 0.1203], ["N", 0.5, 0.8333, 0.1203], ["N", 0.5, 0.3333, 0.1203], ["N", 0.6667, 0.6667, 0.1203], ["N", 0.8333, 1.0, 0.1203], ["N", 0.6667, 0.1667, 0.1203], ["N", 0.8333, 0.5, 0.1203], ["N", 0.0, 0.8333, 0.1203], ["N", 1.0, 0.3333, 0.1203], ["Ga", 0.1667, 0.6667, 0.1606], ["Ga", 0.3333, 1.0, 0.1606], ["Ga", 0.1667, 0.1667, 0.1606], ["Ga", 0.3333, 0.5, 0.1606], ["Ga", 0.5, 0.8333, 0.1606], ["Ga", 0.5, 0.3333, 0.1606], ["Ga", 0.6667, 0.6667, 0.1606], ["Ga", 0.8333, 1.0, 0.1606], ["Ga", 0.6667, 0.1667, 0.1606], ["Ga", 0.8333, 0.5, 0.1606], ["Ga", 0.0, 0.8333, 0.1606], ["Ga", 1.0, 0.3333, 0.1606], ["N", 0.0, 0.5, 0.1738], ["N", 0.1667, 0.8333, 0.1738], ["N", 0.0, 0.0, 0.1738], ["N", 0.1667, 0.3333, 0.1738], ["N", 0.3333, 0.6667, 0.1738], ["N", 0.3333, 0.1667, 0.1738], ["N", 0.5, 0.5, 0.1738], ["N", 0.6667, 0.8333, 0.1738], ["N", 0.5, 0.0, 0.1738], ["N", 0.6667, 0.3333, 0.1738], ["N", 0.8333, 0.6667, 0.1738], ["N", 0.8333, 0.1667, 0.1738], ["Ga", 0.0, 0.5, 0.2142], ["Ga", 0.1667, 0.8333, 0.2142], ["Ga", 0.0, 0.0, 0.2142], ["Ga", 0.1667, 0.3333, 0.2142], ["Ga", 0.3333, 0.6667, 0.2142], ["Ga", 0.3333, 0.1667, 0.2142], ["Ga", 0.5, 0.5, 0.2142], ["Ga", 0.6667, 0.8333, 0.2142], ["Ga", 0.5, 0.0, 0.2142], ["Ga", 0.6667, 0.3333, 0.2142], ["Ga", 0.8333, 0.6667, 0.2142], ["Ga", 0.8333, 0.1667, 0.2142], ["N", 0.1667, 0.6667, 0.2274], ["N", 0.3333, 1.0, 0.2274], ["N", 0.1667, 0.1667, 0.2274], ["N", 0.3333, 0.5, 0.2274], ["N", 0.5, 0.8333, 0.2274], ["N", 0.5, 0.3333, 0.2274], ["N", 0.6667, 0.6667, 0.2274], ["N", 0.8333, 1.0, 0.2274], ["N", 0.6667, 0.1667, 0.2274], ["N", 0.8333, 0.5, 0.2274], ["N", 0.0, 0.8333, 0.2274], ["N", 1.0, 0.3333, 0.2274], ["H", 0.3333, 1.0, 0.2484], ["H", 0.1667, 0.1667, 0.2484], ["H", 0.3333, 0.5, 0.2484], ["H", 0.5, 0.8333, 0.2484], ["H", 0.6667, 0.6667, 0.2484], ["H", 0.6667, 0.1667, 0.2484], ["H", 0.8333, 0.5, 0.2484], ["H", 0.0, 0.8333, 0.2484], ["H", 1.0, 0.3333, 0.2484], ["O", 0.5103, 0.0261, 0.9635], ["Y", 0.0398, 0.358, 0.6447], ["O", 0.5622, 0.4126, 0.9185], ["N", 0.4442, 0.4495, 0.8482], ["O", 0.2043, 0.3646, 0.6741], ["O", 0.6413, 0.5582, 0.7984], ["Y", 0.9735, 0.5833, 0.8736], ["Y", 0.5316, 0.9953, 0.8151], ["La", 0.6012, 0.3507, 0.8273], ["O", 0.876, 0.1722, 0.6203], ["Y", 0.1731, 0.9344, 0.811], ["Y", 0.3886, 0.7682, 0.7631], ["Y", 0.0961, 0.5545, 0.806], ["O", 0.228, 0.8351, 0.9636], ["O", 0.458, 0.9872, 0.9075], ["N", 0.7297, 0.774, 0.8562], ["O", 0.8314, 0.1348, 0.6905], ["N", 0.9467, 0.8476, 0.7893], ["O", 0.581, 0.8617, 0.7866], ["O", 0.5386, 0.5066, 0.6153], ["O", 0.8723, 0.5083, 0.809], ["La", 0.242, 0.1843, 0.7031], ["O", 0.0083, 0.4717, 0.7629], ["Y", 0.3587, 0.5621, 0.6992], ["N", 0.1348, 0.3153, 0.9578], ["O", 0.3503, 0.0869, 0.8451], ["N", 0.1457, 0.9254, 0.6716], ["Y", 0.0623, 0.807, 0.938], ["Y", 0.3662, 0.3809, 0.6416], ["Y", 0.6192, 0.5684, 0.881], ["Y", 0.8478, 0.5077, 0.6409], ["N", 0.1776, 0.9822, 0.7312], ["Y", 0.7839, 0.4845, 0.9346], ["N", 0.6018, 0.7978, 0.959], ["O", 0.9071, 0.4126, 0.9068], ["O", 0.3008, 0.5799, 0.7915], ["N", 0.994, 0.9555, 0.9587], ["Y", 0.7838, 0.8231, 0.9378], ["Y", 0.2869, 0.9102, 0.8758], ["La", 0.3296, 0.3876, 0.7658], ["La", 0.5069, 0.6599, 0.8219], ["N", 0.8798, 0.707, 0.6193], ["N", 0.6241, 0.8428, 0.6208], ["O", 0.9762, 0.5332, 0.962], ["N", 0.2872, 0.701, 0.687], ["O", 0.5123, 0.9872, 0.6627], ["O", 0.4646, 0.9642, 0.7329], ["Y", 0.263, 0.2304, 0.8391], ["Y", 0.3936, 0.0971, 0.7598], ["O", 0.3158, 0.1556, 0.6165], ["O", 0.8472, 0.9202, 0.7334], ["La", 0.0007, 0.3714, 0.7178], ["O", 0.8128, 0.6603, 0.9616], ["O", 0.0154, 0.4999, 0.6167], ["O", 0.2149, 0.4096, 0.9052], ["Y", 0.1034, 0.1333, 0.9317], ["Y", 0.4839, 0.1678, 0.9363], ["La", 0.714, 0.7203, 0.7606], ["Y", 0.48, 0.1448, 0.6396], ["O", 0.195, 0.3555, 0.6159], ["O", 0.7615, 0.5915, 0.6745], ["O", 0.0601, 0.1301, 0.8582], ["O", 0.4935, 0.6625, 0.9044], ["Y", 0.4208, 0.8296, 0.9418], ["N", 0.329, 0.8984, 0.7899], ["Y", 0.4107, 0.7728, 0.6445], ["Y", 0.0934, 0.4724, 0.935], ["O", 0.8583, 0.899, 0.6616], ["O", 0.2965, 0.6172, 0.9604], ["N", 0.4411, 0.2966, 0.733], ["N", 0.0812, 0.4737, 0.8501], ["O", 0.7103, 0.1084, 0.8495], ["Y", 0.6868, 0.6915, 0.6417], ["O", 0.4726, 0.6418, 0.7391], ["O", 0.6665, 0.3136, 0.6197], ["O", 0.7603, 0.2769, 0.7324], ["La", 0.6284, 0.9132, 0.8788], ["N", 0.3345, 0.8398, 0.6056], ["Y", 0.2882, 0.5866, 0.8757], ["La", 0.9397, 0.2502, 0.8687], ["O", 0.4556, 0.2732, 0.669], ["O", 0.156, 0.9735, 0.9062], ["La", 0.705, 0.0433, 0.7279], ["O", 0.1863, 0.686, 0.902], ["La", 0.9378, 0.8102, 0.7009], ["Y", 0.7952, 0.4244, 0.7681], ["O", 0.4721, 0.6072, 0.6615], ["O", 0.7513, 0.4993, 0.8594], ["La", 0.6445, 0.3924, 0.7055], ["O", 0.8851, 0.0068, 0.9074], ["N", 0.1418, 0.2761, 0.7364], ["O", 0.8724, 0.6946, 0.9072], ["O", 0.9274, 0.4254, 0.673], ["La", 0.0591, 0.9409, 0.6334], ["Y", 0.0501, 0.0353, 0.7606], ["Y", 0.3097, 0.901, 0.6978], ["O", 0.3279, 0.1929, 0.9586], ["La", 0.3955, 0.4775, 0.9387], ["O", 0.7798, 0.5738, 0.7374], ["Y", 0.9605, 0.91, 0.8751], ["Y", 0.8472, 0.6926, 0.823], ["N", 0.247, 0.1634, 0.7924], ["Y", 0.7521, 0.0218, 0.6513], ["N", 0.4302, 0.8055, 0.8515], ["O", 0.5987, 0.2095, 0.7904], ["O", 0.6587, 0.3156, 0.9624], ["N", 0.0602, 0.7948, 0.8499]]}, "definitions": "The barrier for holes is the channel's valence edge less the insulator's, and that for electrons is the insulator's conduction edge less the channel's. By our own rule, the glass's valence edge passes over one filled level for every 20 anions, which in oxides usually puts it 0.2 to 0.7 eV under the highest, and with nitrogen can put it further. Its conduction edge passes over up to as many empty levels that are spread over fewer than ten atoms.", "run_times": ["r²SCAN and HSE06 on the channel's crystal (4 atoms): 11 s on 16 vCPUs (Intel Xeon).", "melt, quench and vibrations of the glass with PET-MAD, 6 runs (99 atoms): 1,028 to 2,848 s each on 4 vCPUs (AMD EPYC, Intel Xeon).", "r²SCAN relaxation of the glass in the DFT code, 6 runs (99 atoms): 327 to 787 s each on 16 vCPUs (AMD EPYC, Intel Xeon).", "levels of the glass in the DFT code, once with HSE06 and twice with dielectric-dependent PBE0, 6 runs (99 atoms): 274 to 554 s each on 16 vCPUs (AMD EPYC, Intel Xeon).", "melt and quench of the insulator on the channel with PET-MAD, 10 runs (275 atoms): 1,090 to 7,419 s each on 16 vCPUs (AMD EPYC).", "r²SCAN relaxation of the stack in the DFT code, 10 runs (365 atoms): 474 to 1,886 s each on 16 vCPUs (AMD EPYC, Intel Xeon)."]}